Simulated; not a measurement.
{"formula": "Sn2P2S6", "space_group": "R-3", "property": "electronic permittivity and Born charges", "method": {"name": "HSE06 perturbation theory, with the ions held, on the structure from r²SCAN+rVV10", "program": "dft", "known_error": "In our tests of HSE06 on 19 crystals without moments, the electronic permittivity was typically 2% from the measured one, and at worst 35% too low."}, "notes": ["The indices and the reflectance, at normal incidence, hold well below the gap and above the vibrations, and the polarisability is by Clausius and Mossotti's relation. A single permittivity is a mean over directions, and the single index and the reflectance follow from the mean electronic permittivity. The principal indices are listed lowest first, and the birefringence is their spread.", "Tensors have x along a and y in the plane of a and b, and a Born tensor is that of the atom at its site's listed position, with a row for each direction of the field.", "The structure's stability wasn't tested in HSE06.", "The values leave out spin–orbit coupling.", "The remaining notes are on the crystal's structure and ground state.", "The gap in r²SCAN+rVV10 is typically 20 to 30% too narrow, by our tests."], "caution": "Some of these results are doubtful; see the notes after them.", "values": {"electronic_permittivity": 7.08, "refractive_index": 2.66, "principal_refractive_indices": [2.113, 2.895, 2.895], "birefringence": 0.782, "reflectance_below_the_gap": 0.206, "electronic_polarisability_Å3_per_formula_unit": 38.4, "electronic_permittivity_tensor": [[8.38, 0, 0], [0, 8.38, 0], [0, 0, 4.47]], "born_charges_e": [{"site": "Sn", "mean": 3.65, "tensor": [[4.65, 0.2, 0], [-0.2, 4.65, 0], [0, 0, 1.67]]}, {"site": "P", "mean": 2.29, "tensor": [[3.31, -0.22, 0], [0.22, 3.31, 0], [0, 0, 0.24]]}, {"site": "S", "mean": -1.98, "tensor": [[-2.23, 0.46, -0.06], [0.45, -3.08, 0.36], [-0.18, 0.08, -0.64]]}]}, "measured": ["Measured on Sn2P2S6 (Pc): refractive index 2.8 (single crystal, at 1313 nm)."], "structure": {"cell": {"a": 6.586, "c": 19.21}, "sites": [["Sn", "6c", 0, 0, 0.1885], ["P", "6c", 0, 0, 0.4425], ["S", "18f", 0.0746, 0.3271, 0.5866]], "relaxed_in": "r²SCAN+rVV10", "starting_structure": "a calculated one from the Materials Project"}, "ground_state": {"method": "r²SCAN+rVV10", "program": "dft", "energy_above_hull_meV_per_atom": 65, "magnetic_order": "none"}, "notes_on_the_results": {"notes": ["Those differ slightly, which adds to the error of any difference between the runs, and can by itself fail a check.", "The field's first k-mesh was too coarse, so HSE06's response is from a finer one.", "The remaining notes are on the crystal's structure and ground state.", "The crystal lies 65 meV per atom above another structure of this formula, a measured one (COD 7222638) in space group Pc."]}, "run_times": {"this_property": ["HSE06 single point (10 atoms, 25 k-points): 9 s on 16 vCPUs (Intel Xeon).", "HSE06 DFPT permittivity and Born charges with their ground state (10 atoms, 25 k-points): 4.9 min on 16 vCPUs (AMD EPYC).", "r²SCAN DFPT permittivity and Born charges with their ground state (10 atoms, 25 k-points): 72 s on 4 vCPUs (Intel Xeon).", "r²SCAN DFPT permittivity and Born charges with their ground state (10 atoms, 4×4×4 k-mesh, further k-points of its own for the field's response): 12 s on 16 vCPUs (AMD EPYC).", "HSE06 DFPT permittivity and Born charges with their ground state (10 atoms, 81 k-points, further k-points of its own for the field's response): 80 s on 32 vCPUs (Intel Xeon).", "Together these used 2.2 vCPU-hours."]}}